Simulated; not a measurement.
{"formula": "InGa2Bi2", "space_group": "P4/mbm", "property": "relaxed structure and formation energy", "method": {"name": "r²SCAN+rVV10", "program": "dft"}, "notes": ["The values with spin–orbit coupling rest on a further run, with no atom moved. All the others leave it out.", "The hull is built from a list of measured and predicted phases of these elements, in the same method. Most of those were relaxed by a learned potential and then loosely by DFT, which in a few left the potential's cell as it was.", "Without spin–orbit coupling, which lowers free atoms of Tl, Pb, Bi and Po, the cohesive energy is too high.", "The states at the Fermi level are averaged over about 0.1 eV.", "The formation energy is relative to fcc In, α-Ga and rhombohedral Bi.", "Our list of phases has no other structure of this formula, so none was compared."], "values": {"formation_energy_eV_per_atom": 0.159, "energy_above_hull_meV_per_atom": 174, "cohesive_energy_eV_per_atom": 2.6, "band_gap_eV": 0.0, "states_at_fermi_level_per_eV_per_atom": 0.4, "unenhanced_sommerfeld_coefficient_mJ_per_K2_per_mol_of_atoms": 0.93, "density_g_per_cm3": 8.74, "volume_Å3_per_atom": 25.54, "magnetic_order": "none", "formation_energy_with_spin_orbit_eV_per_atom": 0.161, "band_gap_with_spin_orbit_eV": 0.0, "states_at_fermi_level_with_spin_orbit_per_eV_per_atom": 0.43, "dimensions_of_bonding": 3, "is_polar": false, "nearest_neighbours_Å": {"Ga–Ga": 3.02, "Ga–Bi": 3.06, "In–Ga": 3.21}, "neighbours": {"In": "4 Ga at 3.21 Å and 8 Bi at 3.62 Å", "Ga": "1 Ga at 3.02 Å, 6 Bi (4 at 3.06 and 2 at 3.08 Å) and 2 In at 3.21 Å", "Bi": "6 Ga (4 at 3.06 and 2 at 3.08 Å) and 4 In at 3.62 Å"}, "shortest_distances_of_other_pairs_Å": {"Bi–Bi": 3.71, "In–In": 3.82}, "lowest_mixture_of_other_formulas": [{"formula": "InBi", "space_group": "F-43m", "share_of_atoms": 0.4, "formation_energy_eV_per_atom": -0.04, "structure_is_from": "the Materials Project"}, {"formula": "Ga", "share_of_atoms": 0.4}, {"formula": "Bi", "share_of_atoms": 0.2}], "energy_above_that_mixture_meV_per_atom": 174}, "structure": {"cell": {"a": 8.178, "c": 3.819}, "sites": [["In", "2a", 0, 0, 0], ["Ga", "4g", 0.1303, 0.6303, 0], ["Bi", "4h", 0.3398, 0.8398, 0.5]], "relaxed_in": "r²SCAN+rVV10", "before_relaxation": {"source": "a calculated one from the Alexandria database", "space_group": "P4/mbm", "cell": {"a": 8.762, "c": 3.552}, "sites": [["In", "2a", 0, 0, 0], ["Ga", "4g", 0.1269, 0.6269, 0], ["Bi", "4h", 0.3318, 0.8318, 0.5]]}}, "notes_on_the_results": {"notes": ["DFT reaches this structure both by itself and after a learned potential has taken the relaxation's first steps. No distortion of lower symmetry was looked for, except any that an order of spins or orbitals brings, so the crystal may be unstable against one.", "The InBi in the mixture lies 13 meV per atom below a measured form, which is in space group P4/nmm (COD 9008957).", "No moments survive from a start with parallel spins."], "on_the_method": {"known_error": "On compounds with a large volume per atom in our tests, it missed measured formation enthalpies by 0.06 eV per atom and volumes by 1.7% on average. Its competing phases and elements may have used any of our builds. Put on one zero, their energies agreed within 0.13 meV per atom in nine of ten, but about one magnetic run in fifty ended in another state."}}, "run_times": {"relaxation_and_ground_state": ["The learned potential PET-MAD, first guess at the structure, which DFT may not use (10 atoms): 19 s on 4 vCPUs (Intel Xeon).", "r²SCAN+rVV10 single point, 4 runs (10 atoms): from 5 s (126 k-points, light settings) to 9 s (126 k-points, spin-polarised, light settings) on 4 vCPUs (AMD EPYC), summing to 28 s.", "r²SCAN+rVV10 relaxation, 2 runs (10 atoms): 10 s (126 k-points, 10 steps) and 11 s (350 k-points, 5 steps) on 16 vCPUs (AMD EPYC).", "r²SCAN+rVV10 relaxation, 2 runs (10 atoms, 72 k-points): 14 s (8 steps) and 17 s (7 steps) on 4 vCPUs (AMD EPYC).", "r²SCAN+rVV10 single point with band energies (10 atoms, 180 k-points, bands at 109 k-points): 13 s on 16 vCPUs (AMD EPYC).", "r²SCAN+rVV10 single point with density of states (10 atoms, 108 k-points, 864-point k-mesh for the density of states): 8 s on 16 vCPUs (AMD EPYC).", "r²SCAN+rVV10+SOC single point with density of states (10 atoms, 108 k-points, 864-point k-mesh for the density of states): 28 s on 16 vCPUs (AMD EPYC).", "Together these used 24 vCPU-minutes."]}}